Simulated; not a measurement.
{"formula": "C8H14O4", "space_group": "P2_1/c", "property": "relaxed structure and formation energy", "method": {"name": "r²SCAN+rVV10", "program": "dft", "known_error": "On molecular and organic crystals with hydrogen in our tests, none with a Hubbard U, it put 14 formation energies 0.1 eV per atom below their measured enthalpies, and made volumes 5% too small, on average. Its competing phases and elements may have used any of our builds. Put on one zero, their energies agreed within 0.13 meV per atom in nine of ten, but about one magnetic run in fifty ended in another state."}, "notes": ["The hull is built from a list of measured and predicted phases of these elements, in the same method. Most of those were relaxed by a learned potential and then loosely by DFT, which in a few left the potential's cell as it was.", "The formation energy leaves out zero-point energy, which matters with so much hydrogen.", "The cohesive energy is relative to free atoms, and not to free molecules.", "An organic compound can lie far above the hull and still keep, since its bonds change only over high barriers.", "The groups are judged by their atoms' distances, and leave out bonds to metals.", "A label such as C1 counts that element's sites, in the structure's order.", "The formation energy is relative to graphite, H₂ molecules and O₂ molecules.", "Our list of phases has no other structure of this formula, so none was compared.", "In a crystal of molecules, the gap in r²SCAN+rVV10 was typically 35 to 45% narrower than by G₀W₀ in our tests."], "values": {"formation_energy_eV_per_atom": -0.419, "energy_above_hull_meV_per_atom": 148, "cohesive_energy_eV_per_atom": 4.49, "band_gap_eV": 3.6, "gap_is_direct": false, "least_direct_gap_eV": 3.63, "density_g_per_cm3": 1.28, "volume_Å3_per_atom": 8.7, "magnetic_order": "none", "covalent_groups_of_non_metals_per_formula_unit": {"C8H14O4": 1}, "dimensions_of_bonding": 0, "is_polar": false, "nearest_neighbours_Å": {"C–H": 1.09, "C–O": 1.21}, "neighbours": {"C1": "2 O at 1.21 and 1.32 Å (127° apart) and 1 C at 1.54 Å", "C2 and C4": "3 H at 1.09 Å and 1 C at 1.51 Å", "C3": "1 H at 1.09 Å, 1 O at 1.47 Å and 2 C at 1.51 Å", "H1, H2, H3, H4, H5, H6 and H7": "1 C at 1.09 Å", "O1": "2 C at 1.32 and 1.47 Å (116° apart)", "O2": "1 C at 1.21 Å"}, "lowest_mixture_of_other_formulas": [{"formula": "H2O", "space_group": "R-3", "share_of_atoms": 0.462, "formation_energy_eV_per_atom": -1.067, "structure_is_from": "the Materials Project"}, {"formula": "CH4", "space_group": "I-43m", "share_of_atoms": 0.288, "formation_energy_eV_per_atom": -0.258, "structure_is_from": "the Materials Project"}, {"formula": "C", "share_of_atoms": 0.25}], "energy_above_that_mixture_meV_per_atom": 148}, "structure": {"cell": {"a": 4.142, "b": 9.868, "c": 11.065, "beta": 90.96}, "sites": [["C", "4e", 0.1221, 0.0248, 0.0483], ["C", "4e", 0.1742, 0.2128, 0.2716], ["C", "4e", 0.3252, 0.2203, 0.1484], ["C", "4e", 0.3808, 0.1368, 0.6049], ["H", "4e", 0.0463, 0.7271, 0.7251], ["H", "4e", 0.1506, 0.0843, 0.5917], ["H", "4e", 0.1195, 0.1082, 0.2961], ["H", "4e", 0.3425, 0.2544, 0.3387], ["H", "4e", 0.5107, 0.1363, 0.5199], ["H", "4e", 0.5217, 0.0817, 0.6731], ["H", "4e", 0.5482, 0.1618, 0.1467], ["O", "4e", 0.1052, 0.1577, 0.0587], ["O", "4e", 0.3002, 0.55, 0.6046]], "relaxed_in": "r²SCAN+rVV10", "before_relaxation": {"source": "a measured one from the Crystallography Open Database", "space_group": "P2_1/c", "cell": {"a": 4.268, "b": 9.947, "c": 11.272, "beta": 92.44}, "sites": [["C", "4e", 0.1187, 0.0255, 0.0486], ["C", "4e", 0.1764, 0.2101, 0.27], ["C", "4e", 0.3045, 0.2228, 0.1486], ["C", "4e", 0.3345, 0.1343, 0.6077], ["H", "4e", 0.032, 0.742, 0.722], ["H", "4e", 0.134, 0.096, 0.599], ["H", "4e", 0.138, 0.118, 0.29], ["H", "4e", 0.323, 0.25, 0.328], ["H", "4e", 0.42, 0.131, 0.529], ["H", "4e", 0.457, 0.08, 0.665], ["H", "4e", 0.496, 0.178, 0.145], ["O", "4e", 0.0889, 0.1572, 0.0604], ["O", "4e", 0.2984, 0.5462, 0.6035]]}}, "measured": ["Measured at 90 K: a = 4.268 Å, b = 9.947 Å, c = 11.272 Å and β = 92.44° (Joseph et al., Acta Crystallographica B, 2011; COD 2105030). The relaxed volume is 5.4% smaller. In the measured cell, the relaxed fractional coordinates put every atom but H within 0.21 Å of its measured place, and every H within 0.41 Å. A measured place of H is often rough, above all where it was found with X-rays, which hardly see H and put it too near the atom that it is bonded to."], "notes_on_the_results": {"notes": ["DFT reaches this structure both by itself and after a learned potential has taken the relaxation's first steps. No distortion of lower symmetry was looked for, except any that an order of spins or orbitals brings, so the crystal may be unstable against one.", "Its volume ends 5% smaller than in the measured structure from which it began. The calculation leaves out thermal and zero-point expansion.", "The strongest bonds, judged by their lengths, form separate C₈H₁₄O₄ groups, and the shortest contact between those is H–H at 2.41 Å. Between atoms other than H it is C–O at 2.96 Å.", "No moments survive from a start with parallel spins.", "The band gap is indirect, from the zone-boundary point k = (0.5, 0, 0) to the zone-boundary point k = (0, 0.5, 0.5). The least direct gap lies at Γ. Here k is in the reciprocal axes of the conventional cell."]}, "run_times": {"relaxation_and_ground_state": ["The learned potential PET-MAD, first guess at the structure, which DFT may not use (52 atoms): 20 s on 4 vCPUs (AMD EPYC).", "r²SCAN+rVV10 single point, 2 runs (52 atoms, 20 k-points, spin-polarised): 9 to 13 s each on 16 vCPUs (Intel Xeon).", "r²SCAN+rVV10 relaxation, 5 runs (52 atoms): from 6 s (20 k-points, 2 steps) to 28 s (12 k-points, 10 steps) on 16 vCPUs (Intel Xeon), summing to 87 s.", "r²SCAN+rVV10 single point with band energies, 2 runs (52 atoms, 20 k-points): 11 s (bands at 64 k-points) and 14 s (bands at 34 k-points) on 16 vCPUs.", "Together these used 37 vCPU-minutes."]}}